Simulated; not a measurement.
{"formula": "Ca2Eu2Bi2O", "space_group": "I4/mmm", "property": "relaxed structure and formation energy", "method": {"name": "r²SCAN+rVV10", "program": "our DFT code"}, "notes": ["A learned potential took the relaxation's first steps, and DFT finished it. No distortion of lower symmetry was looked for, except any that an order of spins or orbitals brings, so the crystal may be unstable against one.", "The values with spin–orbit coupling rest on a further run, with no atom moved and the spins started along c. All the others leave it out. In our tests on six compounds, our DFT code and VASP differed by 0.01 eV per atom on average in the coupling's effect on the formation energy.", "The hull is built from a list of measured and predicted phases of these elements, in the same method. Most of those were relaxed by a learned potential and then loosely by DFT, which in a few left the potential's cell as it was.", "Without spin–orbit coupling, which lowers free atoms of Tl, Pb, Bi and Po, the cohesive energy is too high.", "r²SCAN can make the volume of a compound of divalent Eu 5% too small.", "Its two gaps alone don't show whether spin–orbit coupling has inverted the bands."], "caution": "Some of these results are doubtful; see the notes after them.", "values": {"formation_energy_eV_per_atom": -1.682, "energy_above_hull_meV_per_atom": 86, "cohesive_energy_eV_per_atom": 4.13, "band_gap_eV": 0.0, "states_at_fermi_level_per_eV_per_atom": 0.1, "unenhanced_sommerfeld_coefficient_mJ_per_K2_per_mol_of_atoms": 0.23, "density_g_per_cm3": 6.94, "volume_Å3_per_atom": 27.96, "magnetic_order": "antiferromagnetic", "kind_of_order_is_decided_in_this_method": false, "net_moment_μB_per_formula_unit": 0.0, "formation_energy_with_spin_orbit_eV_per_atom": -1.666, "band_gap_with_spin_orbit_eV": 0.09, "dimensions_of_bonding": 3, "is_polar": false, "nearest_neighbours_Å": {"Eu–O": 2.42, "Ca–O": 2.77, "Ca–Bi": 3.2}, "neighbours": {"Ca": "1 O at 2.77 Å and 5 Bi (1 at 3.20 and 4 at 3.45 Å)", "Eu": "2 O at 2.42 Å (180° apart), 4 Bi at 3.39 Å and 4 Eu at 3.42 Å", "Bi": "5 Ca (1 at 3.20 and 4 at 3.45 Å) and 4 Eu at 3.39 Å", "O": "4 Eu at 2.42 Å and 2 Ca at 2.77 Å [OEu₄Ca₂ octahedron, uneven bonds]"}, "shortest_distances_of_other_pairs_Å": {"Ca–Eu": 3.68}, "lowest_mixture_of_other_formulas": [{"formula": "Ca3EuBi2O", "space_group": "I4mm", "share_of_atoms": 0.667, "formation_energy_eV_per_atom": -1.76, "structure_is_from": "OQMD"}, {"formula": "Eu4Bi2O", "space_group": "I4/mmm", "share_of_atoms": 0.333, "formation_energy_eV_per_atom": -1.724, "structure_is_from": "the Materials Project"}], "energy_above_that_mixture_meV_per_atom": 66}, "structure": {"cell": {"a": 4.842, "c": 16.699}, "sites": [["Ca", "4e", 0, 0, 0.1658], ["Eu", "4c", 0, 0.5, 0], ["Bi", "4e", 0, 0, 0.3577], ["O", "2a", 0, 0, 0]], "relaxed_in": "r²SCAN+rVV10", "before_relaxation": {"source": "a calculated one from the Open Quantum Materials Database", "space_group": "I4/mmm", "cell": {"a": 4.834, "c": 16.757}, "sites": [["Ca", "4e", 0, 0, 0.1649], ["Eu", "4c", 0, 0.5, 0], ["Bi", "4e", 0, 0, 0.3582], ["O", "2a", 0, 0, 0]]}}, "notes_on_the_results": {"notes": ["The states at the Fermi level are averaged over about 0.1 eV. Its bands overlap so little that this average may be what gives it most of them, so they and the Sommerfeld coefficient are only rough.", "The formation energy is relative to fcc Ca, distorted bcc Eu (antiferromagnetic in r²SCAN+rVV10), rhombohedral Bi and O₂ molecules.", "The crystal lies 86 meV per atom above another structure of this formula, one from OQMD in space group I4/mmm too but with its atoms arranged differently. That structure has a formation energy of −1.768 eV per atom and 27.4 Å³ per atom, and is listed with 7 atoms in its primitive cell. On its own mesh of k-points, that structure's gap is zero in r²SCAN+rVV10 (a full calculation may find another magnetic order, and a gap that differs by about 1 eV).", "The magnetic order is undecided, since the lowest states are too close to rank with confidence.", "Any gap is under 0.05 eV, as the valence and conduction bands touch or nearly do. They are at most 0.01 eV apart. r²SCAN puts europium's filled 4f states too high, which often closes a gap. In that functional the crystal's electrons nearly fill whole bands, so the real one may well be a semiconductor.", "r²SCAN+rVV10 can choose the wrong magnetic order in a metal."], "on_the_method": {"known_error": "On compounds with a large volume per atom in our tests, it missed measured formation enthalpies by 0.06 eV per atom and volumes by 1.7% on average. Its competing phases and elements may have used any of our builds. Put on one zero, their energies agreed within 0.13 meV per atom in nine of ten, but about one magnetic run in fifty ended in another state."}}, "run_times": {"relaxation_and_ground_state": ["The learned potential PET-OMat, first guess at the structure, which DFT may not use (7 atoms): 9 s on 4 vCPUs (AMD EPYC).", "Our DFT code, r²SCAN+rVV10 single point, 4 runs (7 atoms, spin-polarised): from 17 s (75 k-points) to 34 s (243 k-points, light settings) on 4 vCPUs (Intel Xeon), summing to 1.8 min.", "Our DFT code, r²SCAN+rVV10 single point, 11 runs (spin-polarised): from 5 s (14 atoms, 128 k-points, light settings) to 75 s (28 atoms, 108 k-points, light settings) on 16 vCPUs, summing to 4.2 min.", "Our DFT code, r²SCAN+rVV10 relaxation (7 atoms, 243 k-points, spin-polarised, 5 steps): 8 s on 16 vCPUs (AMD EPYC).", "Our DFT code, r²SCAN+rVV10 single point with band energies, 4 runs (14 atoms, 256 k-points, spin-polarised): from 31 s (bands at 7 k-points) to 2.1 min (bands at 209 k-points) on 16 vCPUs (Intel Xeon), summing to 4.3 min.", "Our DFT code, r²SCAN+rVV10 single point with density of states (14 atoms, 50 k-points, 400-point k-mesh for the density of states, spin-polarised): 17 s on 16 vCPUs (AMD EPYC).", "Our DFT code, r²SCAN+rVV10+SOC single point with density of states (14 atoms, 50 k-points, 400-point k-mesh for the density of states): 5.7 min on 16 vCPUs (Intel Xeon).", "Our DFT code, r²SCAN+rVV10+SOC single point with band energies, 2 runs (14 atoms, 50 k-points): 25 s (with a search for the band edges over many further k-points) and 61 s (bands at 13 k-points) on 16 vCPUs.", "Together these used 4.4 vCPU-hours."]}}